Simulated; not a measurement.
{"formula": "Li4Nd3Ge4", "space_group": "Immm", "property": "Bader charges", "method": {"name": "r²SCAN, with Bader's analysis of the density", "program": "our DFT code", "known_error": "In our tests on ten compounds of lanthanides with 4f in the core, our DFT code's charge on the lanthanide was 0.03 to 0.08 e higher than VASP's, and no other element's differed by more."}, "notes": ["Sites are numbered by element in the order of the structure's list, and are given only where an element's atoms differ by 0.05 e or more.", "A Bader charge is not an oxidation state: in a salt it's usually smaller, and in an alloy it also counts how the atoms share the space.", "Our own script averages the atoms' charges, and gives any maximum of the density on a bond between two like atoms of a non-metal or metalloid to those atoms.", "Electrons between the atoms, as in an electride, count as an atom's unless the density has a maximum there.", "The remaining notes are on the crystal's structure and ground state.", "Nd is calculated as trivalent, with its 4f electrons held in the core, so their moment and levels are left out. Its PAW file is pslibrary's, regenerated with an added f projector that was set by agreement with VASP."], "values": {"mean_charges_e": {"Li": 0.83, "Nd": 1.42, "Ge": -1.9}, "charges_of_unlike_sites_e": {"Nd1": 1.48, "Nd2": 1.39, "Ge1": -1.59, "Ge2": -2.21}, "mean_basin_volumes_Å3": {"Li": 3.5, "Nd": 22.3, "Ge": 35.5}}, "structure": {"cell": {"a": 4.426, "b": 6.837, "c": 14.737}, "sites": [["Li", "8l", 0, 0.3097, 0.3285], ["Nd", "2a", 0, 0, 0], ["Nd", "4j", 0.5, 0, 0.3684], ["Ge", "4h", 0, 0.1839, 0.5], ["Ge", "4i", 0, 0, 0.2132]], "relaxed_in": "r²SCAN", "starting_structure": "a measured one from the Crystallography Open Database"}, "ground_state": {"method": "r²SCAN", "program": "our DFT code", "energy_above_hull_meV_per_atom": 0, "magnetic_order_without_4f_moments": "none"}, "run_times": {"this_property": ["Our DFT code, r²SCAN single point with Bader charges (11 atoms, 432 k-points): 29 s on 4 vCPUs (AMD EPYC)."]}}